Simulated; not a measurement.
{"formula": "Ag6NiCl12", "space_group": "R-3", "property": "relaxed structure and formation energy", "method": {"name": "r²SCAN+U+rVV10 (U = 2.4 eV on Ni)", "program": "dft", "known_error": "On oxides and halides with a U in our tests, it missed measured formation enthalpies by 0.03 eV per atom and volumes by 2% on average. Its competing phases and elements may have used any of our builds. Put on one zero, their energies agreed within 0.13 meV per atom in nine of ten, but about one magnetic run in fifty ended in another state."}, "notes": ["A learned potential took the relaxation's first steps, and DFT finished it. No distortion of lower symmetry was looked for, except any that an order of spins or orbitals brings, so the crystal may be unstable against one.", "The hull is built from a list of measured and predicted phases of these elements, in the same method. Most of those were relaxed by a learned potential and then loosely by DFT, which in a few left the potential's cell as it was.", "The energies of the metals with a U, and of O₂, F₂ and Cl₂, each have a shift that is fitted to measured formation enthalpies.", "The states at the Fermi level are averaged over about 0.1 eV.", "A label such as Cl1 counts that element's sites, in the structure's order.", "The formation energy is relative to fcc Ag, Ni's fitted energy and Cl₂'s fitted energy.", "r²SCAN+U+rVV10 can choose the wrong magnetic order, or give one to a crystal that really has none."], "caution": "Some of these results are doubtful; see the notes after them.", "values": {"formation_energy_eV_per_atom": -0.584, "energy_above_hull_meV_per_atom": 44, "band_gap_eV": 0.0, "states_at_fermi_level_per_eV_per_atom": 0.45, "unenhanced_sommerfeld_coefficient_mJ_per_K2_per_mol_of_atoms": 1.07, "density_g_per_cm3": 4.45, "volume_Å3_per_atom": 22.24, "magnetic_order": "ferromagnetic", "kind_of_order_is_decided_in_this_method": false, "net_moment_μB_per_formula_unit": 1.72, "dimensions_of_bonding": 3, "is_polar": false, "nearest_neighbours_Å": {"Ni–Cl": 2.4, "Ag–Cl": 2.45}, "neighbours": {"Ag": "6 Cl (5 at 2.45 to 2.78 and 1 at 3.29 Å) [1 more Cl at 3.56 Å]", "Ni": "6 Cl at 2.40 Å [NiCl₆ octahedron]", "Cl1": "3 Ag (1 at 2.45, 1 at 2.48 and 1 at 2.65 Å)", "Cl2": "1 Ni at 2.40 Å and 3 Ag (1 at 2.51, 1 at 2.78 and 1 at 3.29 Å)"}, "shortest_distances_of_other_pairs_Å": {"Ag–Ag": 3.82, "Ag–Ni": 3.98}, "lowest_mixture_of_other_formulas": [{"formula": "Ag3Cl5", "space_group": "C2/m", "share_of_atoms": 0.842, "formation_energy_eV_per_atom": -0.551, "structure_is_by_analogy": true}, {"formula": "NiCl2", "space_group": "R-3m", "share_of_atoms": 0.158, "formation_energy_eV_per_atom": -1.039, "structure_is_from": "the Materials Project"}], "energy_above_that_mixture_meV_per_atom": 44}, "structure": {"cell": {"a": 11.068, "c": 11.949}, "sites": [["Ag", "18f", 0.0325, 0.2683, 0.664], ["Ni", "3a", 0, 0, 0], ["Cl", "18f", 0.0126, 0.1903, 0.3731], ["Cl", "18f", 0.0011, 0.1781, 0.8849]], "relaxed_in": "r²SCAN+U+rVV10 (U = 2.4 eV on Ni)", "before_relaxation": {"source": "a calculated one from the Alexandria database", "space_group": "R-3", "cell": {"a": 11.038, "c": 14.201}, "sites": [["Ag", "18f", 0.0389, 0.264, 0.676], ["Ni", "3a", 0, 0, 0], ["Cl", "18f", 0.0236, 0.1959, 0.3736], ["Cl", "18f", 0.0915, 0.1968, 0.9054]]}}, "notes_on_the_results": {"notes": ["Another state ties with parallel spins, which are shown by convention.", "The crystal's relaxation moved far from the starting structure.", "Through its 6 Cl, Ag shares edges with 4 Ag and 1 Ni, and corners with 4 Ag (Ag–Cl–Ag 109 to 145°) and 1 Ni. Through its 6 Cl, Ni shares edges with 6 Ag, and corners with 6 Ag.", "The crystal's strongest bonds, judged by their lengths, formed layers before its relaxation, and now form a three-dimensional network. A bond that joins them, Ag–Cl, has shortened from 3.45 to 2.78 Å.", "The magnetic order is undecided, since the lowest states are too close to rank with confidence.", "Occupations of the d shells' natural orbitals, out of 1 for each spin, with U = 2.4 eV on Ni: Ni, majority 1.00 × 3, 0.99 × 2 and minority 0.99 × 3, 0.18 × 2.", "The electrons with a U may settle in several states, and this is the lowest that a search found in this cell.", "The crystal comes out as a metal with its U, which suits insulators: a U favours moments, and an order of charges or orbitals that would open a gap can be missed."]}, "run_times": {"relaxation_and_ground_state": ["The learned potential PET-OMat, first guess at the structure, which DFT may not use (19 atoms): 14 s on 4 vCPUs (AMD EPYC).", "r²SCAN+U+rVV10 single point, 26 runs: from 5 s (19 atoms, 3×3×3 k-mesh, spin-polarised) to 1.7 min (38 atoms, 64 k-points, spin-polarised, light settings) on 16 vCPUs, summing to 13 min.", "r²SCAN+U+rVV10 single point, 2 runs (19 atoms, 3×3×3 k-mesh, spin-polarised, light settings): 15 to 22 s each on 4 vCPUs (Intel Xeon).", "r²SCAN+U+rVV10 search for the lowest filling of the orbitals, 2 runs (19 atoms, 2×2×2 k-mesh, spin-polarised, light settings): 48 to 58 s each on 4 vCPUs (Intel Xeon).", "r²SCAN+U+rVV10 relaxation, 2 runs (19 atoms, spin-polarised): 34 s (5×5×5 k-mesh, 2 steps) and 2.2 min (100 k-points, 14 steps) on 16 vCPUs (Intel Xeon).", "r²SCAN+U+rVV10 single point with band energies, 2 runs (19 atoms, 250 k-points, spin-polarised): 29 s (bands at 108 k-points) and 44 s (bands at 23 k-points) on 16 vCPUs.", "Together these used 4.8 vCPU-hours."]}}